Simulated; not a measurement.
{"formula": "NdCoAsO", "space_group": "P4/nmm", "property": "optical response and colour of a metal", "method": {"name": "r²SCAN", "program": "our DFT code", "known_error": "In our tests on 21 metals, its reflectance near 633 nm missed the measured one by 4 percentage points in the median, but by 19 to 28 in copper, TiN and AuAl₂, and in an earlier test by 38 in VN."}, "notes": ["The spectrum is that of independent particles, without local fields or spin–orbit coupling. The free electrons' damping isn't calculated, but taken as 0.1 eV. The transitions between bands are smeared by 0.1 eV, and their lifetimes, which would smooth peaks and dips, are left out.", "A reflectance is a flat surface's at normal incidence, and the colour is that of its mirror reflection in daylight. They and ε are means over polarisations. The film is free-standing and has that mean ε, and the sunlight is AM1.5G. The sphere is far smaller than the wavelength, and a value for a range is a mean over photon energy.", "These are the figures of the magnetic order that is given, and can change much with that order. The plasma energy and colour can be far off if the moments are false. The 4f electrons of Nd are held in the core, so every transition from or to them is missing.", "The lowest plasmon is taken as the first energy at which ε₁ rises through zero with an ε₂ under 2, or under 5 if that zero is sharp. The strongest peak of energy loss can lie far higher. Over 8 eV ε₁ often grazes zero, so the plasmon can be many eV wide, and another zero could have counted. Its energy hasn't been tested against measurement.", "The remaining notes are on the crystal's structure and ground state.", "Nd is calculated as trivalent, with its 4f electrons held in the core, so their moment and levels are left out. Its PAW file is pslibrary's, regenerated with an added f projector that was set by agreement with VASP.", "r²SCAN can give a metal moments that are too large, or that the real one lacks, and can choose the wrong order."], "caution": "The crystal's structure or ground state is in some doubt; see the notes after the results.", "values": {"unscreened_plasma_energy_of_free_electrons_eV": 3.38, "least_unscreened_plasma_energy_over_polarisations_eV": 0.52, "polarisation_of_plasmon_and_onset": "across c", "lowest_plasmon_eV": 15.15, "interband_onset_eV": null, "reflectance_percent": {"450 nm": 32, "550 nm": 35, "633 nm": 39, "650 nm": 40}, "permittivity_at_633_nm": {"ε1": 2.6, "ε2": 9.5}, "interband_ε2": {"0.5 eV": 3.7, "0.75 eV": 1.7, "1 eV": 4.7, "1.25 eV": 6.0, "1.5 eV": 9.8, "2 eV": 9.0, "3 eV": 3.7, "5 eV": 7.5}, "colour_CIELAB": {"L*": 66, "a*": 1, "b*": 6, "C*": 6}, "sunlight_absorbed_by_an_opaque_piece_percent": 62, "daylight_through_a_10_nm_film_percent": 46, "width_of_hyperbolic_range_eV": 0.54, "absorption_of_a_small_sphere_in_water_um2_per_um3": {"400 to 700 nm": 19, "700 to 1350 nm": 6.7}, "mean_interband_ε2_from_800_to_2500_nm": 4.9}, "structure": {"origin_choice": 2, "cell": {"a": 4.004, "c": 8.262}, "sites": [["Nd", "2c", 0.25, 0.25, 0.3554], ["Co", "2a", 0.75, 0.25, 0], ["As", "2c", 0.25, 0.25, 0.8601], ["O", "2b", 0.75, 0.25, 0.5]], "relaxed_in": "r²SCAN", "starting_structure": "a calculated one from the Materials Project"}, "ground_state": {"method": "r²SCAN", "program": "our DFT code", "energy_above_hull_meV_per_atom": 0, "magnetic_order_without_4f_moments": "ferromagnetic", "kind_of_order_is_decided_in_this_method": false}, "notes_on_the_results": {"notes": ["The free electrons' plasma energy is 3.38 eV (4.1 across c and 0.5 along c). The plasmon is given for light polarised across c, where the crystal conducts best. That polarisation's ε₁ first rises through zero at 1.04 eV, but with an ε₂ of 7.9 that is too damped to count as a plasmon. The lowest zero that is sharp, or has little loss, is the plasmon at 15.15 eV.", "Up to 8 eV, the mean ε₂ of the transitions between bands has local peaks of 3.9 at 0.5 eV, 13 at 1.7 eV and 8.0 at 4.8 eV. For light polarised across c, the ε₂ of the transitions between bands is already over 1 at 0.3 eV, the lowest energy that is looked at, so no onset is given. A clear window, in which it stays under 1 just above the plasmon, is looked for only where the plasmon lies under 5 eV.", "At 633 nm, by axis, ε is 0.38 + 11i across c and 7.1 + 5.9i along c. Depending on the polarisation, it reflects 44% across c and 28% along c, a contrast of 15 points by the unrounded values.", "Between 0.5 and 5 eV, a small sphere of it in water absorbs with its most prominent peak at 2.85 eV, where its cross-section for each volume is 28 μm² per μm³ and ε is −0.14 + 5.7i for the polarisation that absorbs most. By 5 eV that cross-section has risen further, to 40. The sphere's plasmon needs ε₁ near −3.5 and a small ε₂.", "From 0.3 eV, the lowest energy that is looked at, to 0.84 eV the crystal is hyperbolic: ε₁ is negative for one polarisation and positive for another, and in both larger in size than ε₂. The loss matters least at 0.64 eV, where ε is −27 + 8.8i across c and 8.8 + 0.82i along c. Its upper end is set by the negative ε₁, and just beyond it ε is −6.1 + 6.8i across c.", "The remaining notes are on the crystal's structure and ground state.", "The magnetic order is undecided, since the lowest states are too close to rank with confidence."]}, "run_times": {"this_property": ["Our DFT code, r²SCAN single point with independent-particle optics (8 atoms, 800 k-points, 400-point k-mesh for the optics, 112 bands, k·p interpolation between the k-points, spin-polarised): 96 s on 4 vCPUs (AMD EPYC)."]}}